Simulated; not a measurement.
{"formula": "C4H4MnN8O2", "space_group": "P2_1/c", "property": "lattice thermal conductivity", "of": {"temperature_K": 300}, "method": {"name": "the phonons' Boltzmann equation with three-phonon, four-phonon and isotope scattering but none by spins, and wave-like tunnelling between branches, on forces from r²SCAN+rVV10", "program": "The DFT code, phono3py 4.13 and FourPhonon 1.3, with our own scripts for the force constants", "known_error": "In our tests near 300 K, some in PBEsol, crystals that were too anharmonic for this method or had imaginary modes came out at 0.3 to 4 times the measured value."}, "notes": ["The forces are those of the antiferromagnetic state that was calculated, at 0 K. Heat that the spins carry is left out, and so is their scattering of phonons. That scattering would lower the lattice's part, above all where the spins are disordered. In our test at 300 K, MnF₂, MnO and MnTe, and NiO and Fe₂O₃ with a U, came out at 0.7 to 1.4 times their measured conductivities, but Cr₂O₃ at 3.4 times.", "An element's sites are numbered in the order in which the structure lists them.", "Wavevectors q are in the reciprocal axes of the conventional cell.", "The remaining notes are on the crystal's structure and ground state.", "r²SCAN makes azides too stable beside N₂. So an azide can seem stable though the real one would release energy by giving off N₂.", "Without a U, the gap in r²SCAN+rVV10 of a compound with moments on an open d shell can be several times too narrow.", "r²SCAN+rVV10 can choose the wrong magnetic order, or give one to a crystal that really has none."], "caution": "Some of these results are doubtful; see the notes after them.", "structure": {"cell": {"a": 6.268, "b": 9.947, "c": 6.425, "beta": 99.32}, "sites": [["Mn", "2a", 0, 0, 0], ["C", "4e", 0.372, 0.1101, 0.495], ["C", "4e", 0.4761, 0.0618, 0.6832], ["O", "4e", 0.2935, 0.0936, 0.1333], ["N", "4e", 0.0165, 0.6409, 0.7519], ["N", "4e", 0.097, 0.7463, 0.7926], ["N", "4e", 0.1748, 0.6482, 0.3376], ["N", "4e", 0.3961, 0.0484, 0.3125], ["H", "4e", 0.2685, 0.1973, 0.4837], ["H", "4e", 0.4606, 0.1047, 0.8346]], "relaxed_in": "r²SCAN+rVV10", "starting_structure": "a measured one from the Crystallography Open Database"}, "values": {"conductivity_W_per_m_K": null}, "ground_state": {"method": "r²SCAN+rVV10", "program": "dft", "energy_above_hull_meV_per_atom": 520, "magnetic_order": "antiferromagnetic"}, "notes_on_the_results": {"notes": ["The conductivity isn't settled, since the calculation gives its phonons a mean width of 22.2% of their frequencies, counting none as over 100%, which is too wide for the method, whose limit is 8%. That width may be the method's error, since the crystal has stiff bonds, with phonons up to 3245 cm⁻¹, and where such bonds swing, as in a molecular ion, this method can overstate four-phonon scattering. Without four-phonon scattering, whose calculated rates are unsure once they are so high, the mean width would be 2.9%. The fitted force constants give no imaginary phonon.", "The solution itself came to 1.00 W/(m K), as a mean over directions. That and the figures below may be far off, and count as no values. In our tests, crystals that were too anharmonic mostly came out at 0.4 to 0.9 times their measured conductivities, but CuI at 4 times. The force constants were fitted to the forces in 36 randomly displaced supercells, with Born charges found by perturbation theory with PBEsol+U, on the crystal as relaxed in that, with a U of 3.9 eV on Mn.", "By direction, the solution came to 0.78 W/(m K) along a, 1.12 along b and 0.99 along c, and its principal values are 0.61, 1.12 and 1.26. The lowest lies 31° from a.", "The heat capacity is 1.97 MJ/(m³ K). In displacements as large as classical thermal motion's, the cubic forces are 14% of the harmonic ones. The strongest bonds set that figure, which says little of a loosely held atom. Over all the modes, most of which carry little heat, the phonons' widths are on average 22.2% of their frequencies, and would be 2.9% without four-phonon scattering. Four-phonon collisions make 59% of the scattering of those that carry the heat.", "Half of the heat is carried by phonons below 43 cm⁻¹, and nine tenths below 258, in a spectrum that reaches 3245 and whose widest gap runs from 2202 to 3208. Half is carried by free paths of over 1.6 nm, in modes that hold 1.1% of the heat capacity. Half is carried by phonons that are faster than 2.3 km/s, and half by those that live longer than 0.73 ps. These medians follow whichever modes still carry the heat, so more scattering can raise them. Those figures are of the mean over directions. In the worst one, half of the heat is carried by modes that hold 0.17% of the heat capacity, and the carriers' velocities have a median component that way of 1.8 km/s, and their lifetimes a median of 5.0 ps. In the best, those are 1.0%, 2.1 km/s and 0.60 ps.", "By frequency, in steps of 50 cm⁻¹ from zero, the shares of the heat are 53, 17, 5, 3, 9, 7 and 3%, with 2% above 350. By branch, counted from the lowest at each wavevector, the first 6 carry 17, 23, 20, 2, 4 and 1%, and the other 108 together 32%.", "These are the 8 modes with the largest shares of the heat on this mesh of 147 wavevectors, each with its number of equivalent wavevectors, its frequency, speed and lifetime, and their joint share: branch 3 at q = (1/7, 0, 0), ×2, 32 cm⁻¹, 4.2 km/s, 8.1 ps, 11.1%; branch 2 at q = (1/7, 1/3, 0), ×4, 33 cm⁻¹, 3.5 km/s, 1.7 ps, 3.7%; branch 2 at q = (1/7, 0, −1/7), ×2, 23 cm⁻¹, 2.5 km/s, 6.8 ps, 3.1%; branch 1 at q = (1/7, 0, 0), ×2, 11 cm⁻¹, 1.9 km/s, 12 ps, 3.0%; branch 1 at q = (1/7, 0, −1/7), ×2, 19 cm⁻¹, 2.6 km/s, 5.2 ps, 2.6%; branch 3 at q = (0, 0, 1/7), ×2, 35 cm⁻¹, 4.6 km/s, 1.7 ps, 2.6%; branch 2 at q = (0, 0, 1/7), ×2, 15 cm⁻¹, 2.4 km/s, 5.9 ps, 2.5%; branch 2 at q = (1/7, 0, 0), ×2, 16 cm⁻¹, 2.3 km/s, 5.4 ps, 2.2%. The modes nearest Γ also stand for the longer waves that the mesh misses, so their shares, and those of the lowest frequencies, depend on the mesh. The four-phonon rates are sampled at random, so the lifetime and share of a mode that is scattered mostly that way can be far off.", "It would be 87% higher without four-phonon scattering, the same with one isotope of each element, and the same by relaxation times, which treat every collision as resisting the flow. Tunnelling between modes gives 71% of it, or 0.71 W/(m K), which is left out of the shares of the heat above. Our own correction for the longest sound waves, which phono3py's mesh samples poorly, gives 4% of the conductivity. In grains of 100 nm, whose walls scatter every phonon, it is 0.98 W/(m K), or 98% as much. That includes 0.71 W/(m K) of tunnelling, which was calculated again with the walls' scattering added to the modes' widths. Of the heat in those grains, tunnelling aside, half is carried below 51 cm⁻¹ and nine tenths below 262, and the lowest three branches carry 57%. With tunnelling, the conductivity within such a grain is 0.75 W/(m K) along a, 1.12 along b and 0.97 along c. Tunnelling isn't calculated again for the mean values without four-phonon scattering and with one isotope of each element, but is held at 0.71 W/(m K).", "By the fitted force constants, the lowest optical mode at Γ is 44 cm⁻¹, with 40% of its kinetic energy on N (18% on N1 and 13% on N4), 22% on C (11% on C1 and 11% on C2), 21% on Mn and 15% on O; and the lowest mode of the waves that double the cell, at q = (0, 1/2, 0), is 26 cm⁻¹, with 42% of its kinetic energy on N (13% on N1 and 12% on N4), 22% on Mn, 20% on C (10% on C1) and 14% on O. Under 40 cm⁻¹ the fit can be off by tens of cm⁻¹, and can hide a weak instability. A mode can be low because its atoms are heavy, so these shares needn't show which atom is held most loosely.", "At 300 K its phonons are strongly damped. Heat then also shifts their frequencies, which is left out, and can change the value by a third or more. The widths and the four-phonon share may be too high, and the conductivity too low, since the crystal has stiff bonds, with phonons up to 3245 cm⁻¹, and where such bonds swing, as in a molecular ion, this method can overstate four-phonon scattering. Hydrogen's zero-point motion is large, and its effect on the force constants is left out. In our test, r²SCAN gave LiH 1.5 times its measured conductivity, and NaH 3 times a pressed pellet's.", "In its harmonic spectrum, by frozen waves, a mode at Γ or on the zone's boundary is too soft, beside the calculation's noise, to be sure of its frequency or that it's real."]}, "run_times": {"this_property": ["Drawing of randomly displaced supercells: 10 s on 4 vCPUs (Intel Xeon).", "r²SCAN+rVV10 single point, 40 runs (spin-polarised): from 40 s (228 atoms, 4 k-points) to 5.8 min (380 atoms, 2×2×2 k-mesh) on 16 vCPUs (AMD EPYC), summing to 59 min.", "PBEsol+U single point, 2 runs (76 atoms, spin-polarised): 15 s (16 k-points) and 25 s (54 k-points) on 16 vCPUs (AMD EPYC).", "PBEsol+U relaxation, 2 runs (76 atoms, 16 k-points, spin-polarised): 20 s (2 steps) and 2.6 min (17 steps) on 16 vCPUs.", "PBEsol+U single point with band energies, 2 runs (76 atoms, 54 k-points, spin-polarised): 44 s (bands at 25 k-points) and 50 s (bands at 35 k-points) on 16 vCPUs (AMD EPYC).", "PBEsol+U DFPT permittivity and Born charges with their ground state (76 atoms, 16 k-points, further k-points of its own for the field's response, spin-polarised): 3.3 min on 16 vCPUs (AMD EPYC).", "phono3py and FourPhonon, phonon Boltzmann transport with three-phonon scattering and randomly sampled four-phonon processes, after a fit of force constants to given forces (38 atoms, 147 three-phonon q-points): 33 min on 16 vCPUs (AMD EPYC).", "Together these used 27 vCPU-hours."]}}